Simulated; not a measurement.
{"formula": "ScZr5Al6", "space_group": "Immm", "property": "relaxed structure and formation energy", "method": {"name": "r²SCAN", "program": "dft", "known_error": "On alloys and other crystals with few anions or none in our tests, it missed measured formation enthalpies by 0.05 eV per atom and volumes by 1.5% on average. Its competing phases and elements may have used any of our builds. Put on one zero, their energies agreed within 0.13 meV per atom in nine of ten, but about one magnetic run in fifty ended in another state."}, "notes": ["A learned potential took the relaxation's first steps, and DFT finished it. No distortion of lower symmetry was looked for, except any that an order of spins or orbitals brings, so the crystal may be unstable against one.", "The hull is built from a list of measured and predicted phases of these elements, in the same method. Most of those were relaxed by a learned potential and then loosely by DFT, which in a few left the potential's cell as it was.", "In our tests the cohesive energies of 22 transition metals missed by 0.4 eV per atom on average, and a compound carries its elements' errors in proportion.", "The states at the Fermi level are averaged over about 0.1 eV.", "A label such as Zr1 counts that element's sites, in the structure's order.", "The formation energy is relative to hcp Sc (ferromagnetic in r²SCAN, unlike the real metal; the moments lower that metal by about 40 meV per Sc atom), ω-Zr (lower in r²SCAN than its usual form) and fcc Al.", "Our list of phases has no other structure of this formula, so none was compared."], "structure": {"cell": {"a": 4.295, "b": 8.331, "c": 12.888}, "sites": [["Sc", "2a", 0, 0, 0], ["Zr", "2d", 0.5, 0, 0.5], ["Zr", "4i", 0, 0, 0.3343], ["Zr", "4j", 0.5, 0, 0.1659], ["Al", "4h", 0, 0.2494, 0.5], ["Al", "8l", 0, 0.2504, 0.1677]], "relaxed_in": "r²SCAN", "before_relaxation": {"source": "a calculated one from the Alexandria database", "space_group": "Immm", "cell": {"a": 4.313, "b": 8.316, "c": 12.936}, "sites": [["Sc", "2a", 0, 0, 0], ["Zr", "2d", 0.5, 0, 0.5], ["Zr", "4i", 0, 0, 0.3342], ["Zr", "4j", 0.5, 0, 0.1656], ["Al", "4h", 0, 0.2495, 0.5], ["Al", "8l", 0, 0.2504, 0.1677]]}}, "values": {"formation_energy_eV_per_atom": -0.473, "energy_above_hull_meV_per_atom": 59, "cohesive_energy_eV_per_atom": 4.98, "band_gap_eV": 0.0, "states_at_fermi_level_per_eV_per_atom": 0.69, "unenhanced_sommerfeld_coefficient_mJ_per_K2_per_mol_of_atoms": 1.64, "density_g_per_cm3": 4.77, "volume_Å3_per_atom": 19.21, "magnetic_order": "none", "dimensions_of_bonding": 3, "is_polar": false, "nearest_neighbours_Å": {"Zr–Al": 2.98, "Sc–Al": 3.0}, "neighbours": {"Sc": "8 Al at 3.00 Å and 4 Zr at 3.03 Å [cuboctahedron]", "Zr1": "8 Al (4 at 2.99 and 4 at 3.00 Å) and 4 Zr at 3.03 Å [cuboctahedron]", "Zr2": "8 Al (2 at 2.98 and 6 at 2.99 Å) and 4 Zr (2 at 3.03 and 2 at 3.05 Å) [cuboctahedron]", "Zr3": "8 Al at 2.99 Å, 2 Sc at 3.03 Å and 2 Zr at 3.05 Å [cuboctahedron]", "Al1": "6 Zr (2 at 2.98 and 4 at 2.99 Å), 2 Sc at 3.00 Å and 4 Al at 3.05 Å [cuboctahedron]", "Al2": "7 Zr (6 at 2.99 and 1 at 3.00 Å), 1 Sc at 3.00 Å and 4 Al (2 at 3.02 and 2 at 3.05 Å) [cuboctahedron]"}, "lowest_mixture_of_other_formulas": [{"formula": "Zr6Al7", "space_group": "R-3m", "share_of_atoms": 0.542, "formation_energy_eV_per_atom": -0.558, "structure_is_by_analogy": true}, {"formula": "Zr4Al3", "space_group": "P6/mmm", "share_of_atoms": 0.292, "formation_energy_eV_per_atom": -0.512, "structure_is_from": "the Materials Project"}, {"formula": "ScAl", "space_group": "Pbam", "share_of_atoms": 0.167, "formation_energy_eV_per_atom": -0.479, "structure_is_from": "OQMD"}], "energy_above_that_mixture_meV_per_atom": 59}, "notes_on_the_results": {"notes": ["No lower state came from starting with parallel or opposed spins."]}, "run_times": {"relaxation_and_ground_state": ["The learned potential PET-MAD, first guess at the structure, which DFT may not use (12 atoms): 9 s on 4 vCPUs (Intel Xeon).", "r²SCAN single point, 8 runs (12 atoms): from 8 s (135 k-points, light settings) to 31 s (135 k-points, spin-polarised, light settings) on 4 vCPUs (AMD EPYC), summing to 2.2 min.", "r²SCAN single point, 5 runs: from 8 s (12 atoms, 400 k-points) to 37 s (24 atoms, 72 k-points, spin-polarised, light settings) on 16 vCPUs (AMD EPYC), summing to 1.8 min.", "r²SCAN relaxation, 2 runs (12 atoms): 11 s (189 k-points, 5 steps) and 13 s (400 k-points, 4 steps) on 16 vCPUs (AMD EPYC).", "r²SCAN single point with band energies (12 atoms, 189 k-points, bands at 168 k-points): 11 s on 16 vCPUs (AMD EPYC).", "Together these used 47 vCPU-minutes."]}}